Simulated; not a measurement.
{"formula": "Sr2Nb5O9", "space_group": "P4/mmm", "property": "vacancy", "of": {"defect": "O vacancy", "site": ["O", "2h", 0.5, 0.5, 0.1612], "charge": 0}, "method": {"name": "r²SCAN supercell, relaxed in a fixed cell", "program": "dft", "known_error": "In 25 pure metals the vacancy's energy was 0.3 eV from the measured one on average and up to 1.1 eV off, and O's in twelve oxides 0.8 eV and up to 1.9; no alloy or metallic compound was checked, and of magnetic compounds only two oxides, whose O vacancies were 0.3 and 0.9 eV too high."}, "notes": ["It is in a supercell of 80 atoms that repeats every 9.3 Å.", "In the compound the chemical potential of O is at most its element's, and wherever it is lower, the vacancy costs less by as much.", "An element's sites are numbered in the order in which the structure lists them."], "values": {"formation_energy_with_its_atom_put_in_its_element_eV": 6.18, "the_same_with_no_atom_moved_eV": 6.35, "element_as": "O₂ molecules", "change_of_net_moment_muB": 0.0}, "structure": {"cell": {"a": 4.15, "c": 12.038}, "sites": [["Sr", "2g", 0, 0, 0.1697], ["Nb", "1c", 0.5, 0.5, 0], ["Nb", "2e", 0, 0.5, 0.5], ["Nb", "2h", 0.5, 0.5, 0.3353], ["O", "1b", 0, 0, 0.5], ["O", "2f", 0, 0.5, 0], ["O", "2h", 0.5, 0.5, 0.1612], ["O", "4i", 0, 0.5, 0.3226]], "relaxed_in": "r²SCAN", "starting_structure": "a measured one from the Crystallography Open Database"}, "ground_state": {"method": "r²SCAN", "program": "dft", "energy_above_hull_meV_per_atom": 17, "magnetic_order": "none"}, "notes_on_the_results": {"notes": ["Of the sites that DFT relaxed, the cheapest is O3.", "Relaxing moves the nearest atoms: 2 Nb by 0.08 Å inwards on average.", "A learned potential (PET-OMat) gave DFT its first guesses, and found no other low minimum by pushing the atoms around this vacancy. Also relaxed: O2 from its first guess, 0.32 eV higher (its largest move is O's 0.05 Å); O4, 0.33 eV higher (its largest move is O's 0.15 Å); O1, 0.37 eV higher (its largest move is Nb's 0.06 Å); O2 from a pushed guess, 0.64 eV higher."]}, "run_times": {"this_property": ["The learned potential PET-OMat, relaxations of a supercell with a vacancy (79 atoms, 4 defect positions): 63 s on 16 vCPUs (Intel Xeon).", "r²SCAN relaxation in a fixed cell, 6 runs (18 k-points): from 51 s (79 atoms, 5 steps) to 2.1 min (79 atoms, 6 steps) on 16 vCPUs, summing to 8.7 min.", "r²SCAN relaxation in a fixed cell (79 atoms, 18 k-points, 8 steps): 5 s on one H100 GPU.", "r²SCAN single point, 12 runs (79 atoms): from 48 s (18 k-points, spin-polarised) to 6.0 min (160 k-points) on 16 vCPUs, summing to 20 min.", "r²SCAN single point, 5 runs: from 16 s (16 atoms, 90 k-points) to 3.9 min (16 atoms, 800 k-points) on 4 vCPUs (Intel Xeon 6975P-C), summing to 11 min.", "r²SCAN single point (79 atoms, 18 k-points, spin-polarised): 5 s on one H100 GPU.", "Together these used 8.7 vCPU-hours and 10 s of an H100.", "Its runs, timed or not, include those on the perfect crystal, but not any shared ones behind its element's energy."]}}